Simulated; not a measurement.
{"formula": "LiZrSbS4", "space_group": "Imma", "property": "refractive index and optical absorption", "method": {"name": "r²SCAN by independent particles, moved to HSE06's gap, without excitons, local fields, phonons or spin–orbit coupling", "program": "dft", "known_error": "In our tests on 54 crystals with direct gaps over 1.2 eV, it missed the refractive index measured below the gap by 3% on average, while Abbe numbers were about a quarter too high, and absorption near the edge was often only half the measured."}, "notes": ["If p, d or f levels of Sb form a band edge, spin–orbit coupling mixes them, which can brighten a weak or forbidden transition, though not one that parity forbids, and can shrink the spread between polarisations.", "Coordinates of k are in the reciprocal axes of the conventional cell."], "caution": "The crystal's structure or ground state is in some doubt; see the notes after the results.", "structure": {"cell": {"a": 7.527, "b": 7.728, "c": 11.105}, "sites": [["Li", "4e", 0, 0.25, 0.6262], ["Zr", "4c", 0.25, 0.25, 0.25], ["Sb", "4a", 0, 0, 0], ["S", "8h", 0, 0.0192, 0.2435], ["S", "8i", 0.2485, 0.25, 0.4803]], "relaxed_in": "r²SCAN", "starting_structure": "a calculated one from the Alexandria database"}, "values": {"refractive_index_at_long_wavelengths": 3.05, "electronic_permittivity": 9.28, "refractive_index_at_589_nm": 3.85, "refractive_index_at_589_nm_by_polarisation": {"along a": 3.44, "along b": 3.71, "along c": 4.37}, "birefringence_at_long_wavelengths": 0.186, "birefringence_at_589_nm": 0.935, "abbe_number": null, "onset_of_direct_absorption_at_1_per_μm_eV": 1.7, "onset_above_band_gap_eV": 0.73, "onset_of_direct_absorption_at_10_per_μm_eV": 1.95, "direct_absorption_at_589_nm_per_μm": 22, "efficiency_of_an_ideal_solar_cell_0.5_μm_thick_by_direct_absorption_percent": 15.3}, "ground_state": {"method": "r²SCAN", "program": "dft", "energy_above_hull_meV_per_atom": 7, "magnetic_order": "none"}, "notes_on_the_results": {"notes": ["Every transition is moved up by 0.39 eV, which makes the least direct gap 1.05 eV, as in HSE06. The band gap in HSE06 is 0.98 eV, and without phonons nothing is absorbed between the two.", "The transition across r²SCAN's least direct gap, at the zone-boundary point k = (0, 0, 1), is weak: its Kane energy 2|p|²/m is 0.03 eV, as a mean over polarisations (0.00 along a, 0.08 along b and 0.00 along c). The first transition at that point whose mean Kane energy is 1 eV or more lies 0.66 eV higher.", "Direct absorption that is under 1 per μm, but can still matter in a thick piece, begins at the least direct gap of 1.05 eV.", "Some polarisation reaches 1 per μm at 1.69 eV, and at 1.82 eV all of them do, a spread of 0.13 eV. By axis, it is first reached at 1.69 eV along a, 1.75 eV along b and 1.82 eV along c.", "Up to 8 eV, the mean ε₂, smoothed by 0.1 eV, has peaks of 12 at 2.5 eV, 7.9 at 3.9 eV, 10 at 5.1 eV and 11 at 6.0 eV.", "Light of 589 nm lies above the direct gap, so the index there is the real part of a complex one, which we haven't tested and which can change fast with the wavelength. The mean index doesn't rise from 656 nm to 486, where it is 3.93 and 3.11, so it has no Abbe number.", "Sunlight (AM1.5G) offers 49.5 mA/cm² above the band gap of 0.98 eV, of which a film 500 nm thick on a mirror, with no reflection at its front, absorbs 24.7 by direct transitions. With only the radiative loss of a perfect absorber with that gap, a film's efficiency would be 15.3%.", "The onsets share the error of HSE06's gap. In our tests on 27 semiconductors to which it gave under 1 eV, HSE06 missed the measured gap by 0.2 eV on average.", "The remaining notes are on the crystal's structure and ground state.", "Without spin–orbit coupling, a narrow gap in r²SCAN of a compound of Sb, Te, Hg or Tl can be too wide as well as too narrow."]}, "run_times": {"this_property": ["HSE06 single point with band energies (14 atoms, 48 k-points, bands at 1 k-point): 50 s on 16 vCPUs (Intel Xeon).", "r²SCAN single point with independent-particle optics (14 atoms, 5×5×5 k-mesh, 125 bands, k·p interpolation between the k-points): 1.7 min on 4 vCPUs (Intel Xeon).", "r²SCAN single point with independent-particle optics (14 atoms, 5×5×5 k-mesh, 1 k-point for the optics, 31 empty bands): 42 s on 4 vCPUs (Intel Xeon).", "Together these used 23 vCPU-minutes."]}}